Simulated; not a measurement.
{"formula": "Y5RhIn2", "space_group": "Pbam", "property": "optical response and colour of a metal", "method": {"name": "r²SCAN", "program": "dft", "known_error": "In our tests on 21 metals, its reflectance near 633 nm missed the measured one by 4 percentage points in the median, but by 19 to 28 in copper, TiN and AuAl₂, and in an earlier test by 38 in VN."}, "notes": ["The spectrum is that of independent particles, without local fields or spin–orbit coupling. The free electrons' damping isn't calculated, but taken as 0.1 eV. The transitions between bands are smeared by 0.1 eV, and their lifetimes, which would smooth peaks and dips, are left out.", "A reflectance is a flat surface's at normal incidence, and the colour is that of its mirror reflection in daylight. They and ε are means over polarisations. The film is free-standing and has that mean ε, and the sunlight is AM1.5G. The sphere is far smaller than the wavelength, and a value for a range is a mean over photon energy.", "The lowest plasmon is taken as the first energy at which ε₁ rises through zero with an ε₂ under 2, or under 5 if that zero is sharp. The strongest peak of energy loss can lie far higher. Over 8 eV ε₁ often grazes zero, so the plasmon can be many eV wide, and another zero could have counted. Its energy hasn't been tested against measurement."], "structure": {"cell": {"a": 7.413, "b": 12.349, "c": 4.762}, "sites": [["Y", "2a", 0, 0, 0], ["Y", "4g", 0.1298, 0.2937, 0], ["Y", "4h", 0.183, 0.5779, 0.5], ["Rh", "2c", 0, 0.5, 0], ["In", "4h", 0.0889, 0.8349, 0.5]], "relaxed_in": "r²SCAN", "starting_structure": "a calculated one from the Alexandria database"}, "values": {"unscreened_plasma_energy_of_free_electrons_eV": 1.97, "least_unscreened_plasma_energy_over_polarisations_eV": 1.83, "polarisation_of_plasmon_and_onset": "along a", "lowest_plasmon_eV": 12.2, "interband_onset_eV": null, "reflectance_percent": {"450 nm": 41, "550 nm": 50, "633 nm": 55, "650 nm": 55}, "permittivity_at_633_nm": {"ε1": -3.7, "ε2": 17}, "interband_ε2": {"0.5 eV": 68, "0.75 eV": 38, "1 eV": 33, "1.25 eV": 28, "1.5 eV": 21, "2 eV": 16, "3 eV": 10, "5 eV": 6.3}, "plasmonic_quality_−ε1/ε2_at_633_nm": 0.22, "colour_CIELAB": {"L*": 76, "a*": 2, "b*": 10, "C*": 10}, "sunlight_absorbed_by_an_opaque_piece_percent": 46, "daylight_through_a_10_nm_film_percent": 34, "width_of_hyperbolic_range_eV": 0.0, "absorption_of_a_small_sphere_in_water_um2_per_um3": {"400 to 700 nm": 21, "700 to 1350 nm": 5.9}, "mean_interband_ε2_from_800_to_2500_nm": 35}, "ground_state": {"method": "r²SCAN", "program": "dft", "energy_above_hull_meV_per_atom": 36, "magnetic_order": "none"}, "notes_on_the_results": {"notes": ["The free electrons' plasma energy is 1.97 eV (2.1 along a, 1.8 along b and 1.9 along c). The plasmon is given for light polarised along a, where the crystal conducts best. That polarisation's ε₁ first rises through zero at 0.17 eV, but with an ε₂ of 194 that is too damped to count as a plasmon. The lowest zero that is sharp, or has little loss, is the plasmon at 12.20 eV.", "For light polarised along a, the ε₂ of the transitions between bands is already over 1 at 0.3 eV, the lowest energy that is looked at, so no onset is given. A clear window, in which it stays under 1 just above the plasmon, is looked for only where the plasmon lies under 5 eV.", "At 633 nm, by axis, ε is −3.8 + 18i along a, −6.6 + 17i along b and −0.65 + 14i along c. Depending on the polarisation, it reflects 57% along a, 60% along b and 49% along c, a contrast of 11 points.", "The absorption of a small sphere of it in water has no strong, clear peak between 0.5 and 5 eV, but rises to 70 μm² per μm³ by 5 eV. The sphere's plasmon needs ε₁ near −3.5 and a small ε₂.", "From 2.28 eV to 4.05 eV, ε₁ is negative for one polarisation and positive for another, and that is the widest of several such stretches. But to count as hyperbolic it has to be larger in size than ε₂ in both, and no such range is 0.05 eV wide. Within that stretch it comes nearest at 2.49 eV, where ε is −1.9 + 11i along a, −1.8 + 9.4i along b and 1.8 + 9.1i along c."]}, "run_times": {"this_property": ["r²SCAN single point with independent-particle optics (16 atoms, 144 k-points, 72-point k-mesh for the optics, 279 bands, k·p interpolation between the k-points): 36 s on 16 vCPUs (AMD EPYC)."]}}